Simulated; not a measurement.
{"material": "amorphous SiO₂/largely crystalline HfO₂ with an oxide layer of 75% Ba and 25% Cs", "family": "dipole layers between amorphous silica and largely crystalline hafnia", "design": {"dopant": "Ba", "codopant": "Cs", "share": 25}, "added_cations_1e14_per_cm2": {"Ba": 5.44, "Cs": 1.81}, "method": "Learned potentials made this structure. NEP89 quenched the two films, and PET-MAD relaxed them, and then, with every mass set to 25 u, melted the middle of the stack at 5000 K, held it at 3200 K for 4.5 ps, cooled it to 1400 K in 9 ps and then to 100 K, and relaxed it. r²SCAN at 500 eV (PAW, Γ point, dipole correction) then relaxed it for up to 12 steps, towards 0.12 eV/Å. Atoms tagged 0 stayed where the potentials put them, and those tagged 2 moved as one body. The undoped stacks' and crystalline oxides' values were calculated beforehand in the DFT code, with the same PAW files. A threshold shift is the vacuum step of a blank, which is the same stack with a layer of HfO₂, less this stack's.", "check_against_measurements": "This method missed its check: for six elements, differences between mean shifts were 0.32 V off, where 0.25 was allowed and predicting no change gives 0.44. That supports a large change's direction, and not its size. The other quantities are unchecked. No measured shift was compared for Ba. No measured shift was compared for Cs.", "limits": "There is no silicon channel, gate metal or fixed charge, and the layer was put at the interface by hand. The potentials have no explicit long-range electrostatics. PET-MAD's energies favour large dipoles more than r²SCAN's do, so it probably exaggerates differences between layers. The slab's free faces can set its gap. The melt's height is fixed by an assumed volume for each oxide, which the added thickness mostly repeats.", "note": "This is one small glass. Its step scatters from glass to glass by 0.6 to 1.2 V, depending on the layer, so only the mean of many is a prediction. A state's shares are as the DFT code divides it among the atoms, and another division would give other shares.", "zero_of_the_shifts": "The blank only adds HfO₂ to HfO₂, which should shift nothing, yet its vacuum step lies 0.26 ± 0.05 V from that of the stack with no layer, for an unknown cause. So the zero of these shifts is unsure by about that much, and those from the blank were mostly more negative than the measured ones.", "threshold_shift_of_all_cells_V": {"mean": -1.542, "standard_error": 0.089, "cells": 127, "mean_from_the_stack_with_no_layer": -1.273}, "r2SCAN": {"vacuum_step_hafnia_less_silica_eV": -0.913, "slab_gap_eV": 4.14, "highest_filled_state_shares": {"O": 0.93, "Si": 0.04, "Hf": 0.0, "Ba": 0.02, "Cs": 0.0}, "lowest_empty_state_shares": {"O": 0.54, "Si": 0.06, "Hf": 0.02, "Ba": 0.27, "Cs": 0.11}, "threshold_shift_V": -0.003, "largest_force_left_eV_per_angstrom": 0.941, "dopants": {"Ba": {"effective_coordination_number": 4.41, "oxygen_bond_angstrom": 2.616, "share_of_its_oxygens_on_Si": 0.48, "share_of_its_oxygens_on_Hf": 0.65}, "Cs": {"effective_coordination_number": 6.26, "oxygen_bond_angstrom": 3.135, "share_of_its_oxygens_on_Si": 0.75, "share_of_its_oxygens_on_Hf": 0.25}}, "Si_O_Si_bridges": 43, "oxygens_on_one_Si": 10, "O_O_bonds": 0}, "structure_from_the_learned_potentials": {"cell_angstrom": [10.5, 10.5, 31.0], "elements": "O O O O O O O O O O Si O O Si O Si O Si Si Si O O Si O Si Si O O O O O O O O O Si Si Si Si O O O O Si Si Si Si O O O O O O Si O Si Si Si O Si Si O O O Si O O O O O O O O O Hf O O Hf O O O O Hf Hf O Hf Hf O O O O O O O Hf Hf Hf O O O Hf O O O O Hf O O O O O Hf Hf O O O O Hf O O O Hf Hf O O Hf Hf O O O Hf O Hf O O Hf Hf O Hf O Hf O O O Ba O O O O Cs Ba O Ba Ba Ba Ba O Cs O", "tags": "111111010110011001101100110001111110100000001100101011010100010101000000212212122222111121121111122112211112221212222211212122112222211111212211111111111111111", "positions_angstrom": [[5.947, 5.552, 15.262], [10.334, 4.966, 11.308], [9.195, 10.052, 11.277], [1.121, 0.396, 10.602], [9.077, 6.004, 14.022], [0.513, 4.386, 13.83], [4.453, 9.65, 7.226], [8.844, 0.604, 13.883], [8.537, 1.467, 6.777], [8.603, 6.785, 11.423], [5.62, 5.092, 16.787], [7.376, 3.233, 5.464], [0.946, 4.693, 7.466], [4.006, 5.218, 12.344], [5.681, 0.189, 11.031], [6.876, 3.673, 9.388], [5.668, 2.308, 6.989], [5.664, 9.325, 11.921], [1.703, 1.962, 10.708], [7.638, 4.477, 6.505], [7.709, 4.547, 10.485], [6.967, 2.12, 9.899], [7.037, 1.801, 6.25], [3.736, 7.984, 9.285], [0.919, 4.233, 12.269], [10.229, 10.268, 10.043], [4.227, 7.091, 6.878], [0.634, 2.072, 7.058], [2.06, 8.692, 7.359], [9.064, 8.483, 13.366], [4.171, 6.409, 13.486], [4.215, 6.077, 10.955], [6.942, 9.705, 12.853], [0.787, 2.676, 11.887], [0.997, 7.122, 14.151], [10.15, 5.696, 7.49], [8.355, 7.06, 13.026], [1.544, 3.213, 7.795], [5.978, 0.838, 9.636], [6.539, 0.26, 5.872], [0.088, 8.867, 9.192], [5.784, 6.479, 8.855], [7.687, 3.846, 8.003], [4.573, 2.698, 8.115], [5.508, 6.851, 14.379], [4.936, 7.145, 10.032], [0.469, 8.68, 7.61], [9.09, 5.178, 6.365], [5.901, 8.124, 10.862], [5.279, 3.87, 9.03], [5.319, 8.129, 15.278], [10.352, 9.984, 6.834], [3.158, 1.911, 11.223], [8.583, 9.97, 12.836], [9.738, 0.863, 8.964], [0.164, 5.837, 14.574], [5.798, 6.813, 7.248], [9.042, 5.52, 10.51], [4.536, 1.378, 9.071], [9.944, 0.983, 7.364], [3.575, 8.362, 7.696], [6.765, 6.976, 13.293], [6.461, 5.6, 6.418], [2.375, 4.942, 12.155], [6.073, 9.755, 7.089], [4.296, 9.319, 12.702], [9.519, 5.755, 8.983], [6.605, 8.215, 6.937], [3.15, 3.108, 7.455], [6.627, 10.364, 8.505], [1.504, 2.949, 9.383], [10.481, 7.232, 7.093], [4.65, 1.205, 23.718], [10.031, 7.887, 21.653], [1.148, 7.926, 25.108], [1.145, 9.18, 23.525], [8.239, 10.107, 19.714], [6.396, 5.342, 24.007], [3.267, 1.801, 18.238], [1.15, 6.455, 23.72], [6.396, 3.967, 25.478], [8.144, 9.182, 23.525], [9.897, 5.343, 24.008], [4.649, 2.674, 25.109], [4.137, 4.43, 16.936], [1.15, 4.124, 21.362], [9.74, 1.111, 19.891], [0.844, 5.17, 19.711], [8.147, 6.458, 23.718], [9.108, 6.742, 18.221], [6.227, 1.099, 18.032], [1.15, 3.929, 23.528], [5.202, 7.346, 20.501], [6.416, 9.997, 21.778], [4.898, 2.454, 17.29], [1.121, 9.079, 21.223], [3.068, 1.054, 20.047], [2.899, 1.527, 25.535], [2.897, 3.968, 25.486], [0.719, 8.015, 19.42], [8.322, 3.742, 21.434], [9.892, 1.528, 25.535], [2.899, 6.778, 25.536], [6.424, 4.769, 21.798], [10.174, 2.735, 21.054], [6.453, 5.99, 19.812], [4.942, 4.0, 12.606], [6.397, 9.218, 25.483], [8.148, 1.21, 23.709], [4.647, 6.457, 23.716], [2.901, 10.404, 21.884], [9.895, 0.092, 24.009], [4.478, 3.798, 21.392], [6.396, 6.776, 25.535], [9.897, 6.778, 25.534], [4.653, 9.181, 23.523], [4.644, 3.93, 23.527], [2.897, 0.092, 24.008], [2.724, 7.908, 21.239], [5.005, 1.962, 20.727], [1.146, 1.205, 23.725], [4.432, 8.887, 21.435], [4.649, 7.926, 25.107], [9.865, 10.414, 21.845], [2.898, 9.219, 25.477], [8.147, 2.676, 25.104], [6.386, 0.684, 19.945], [2.606, 2.771, 20.972], [8.147, 3.934, 23.522], [6.402, 1.525, 25.532], [8.146, 7.927, 25.109], [9.896, 3.97, 25.479], [6.4, 0.09, 24.007], [2.927, 5.103, 21.898], [7.789, 2.041, 20.533], [9.824, 6.568, 20.03], [8.313, 9.024, 21.458], [7.843, 7.307, 20.597], [1.147, 2.678, 25.112], [4.534, 10.064, 19.788], [2.898, 5.34, 24.012], [9.892, 9.219, 25.48], [9.852, 5.153, 21.908], [5.962, 6.26, 17.864], [10.413, 8.144, 16.947], [9.861, 1.765, 18.118], [4.797, 1.533, 15.625], [1.173, 0.231, 19.883], [4.854, 4.668, 19.712], [7.73, 3.4, 13.491], [3.056, 6.425, 19.013], [0.189, 5.591, 16.141], [4.492, 1.597, 13.086], [9.062, 4.156, 17.506], [2.168, 8.098, 12.271], [6.542, 10.141, 15.794], [6.556, 3.769, 17.038], [1.405, 2.306, 16.004], [8.226, 4.838, 19.812]]}, "structure_after_r2SCAN": {"cell_angstrom": [10.5, 10.5, 31.0], "elements": "O O O O O O O O O O Si O O Si O Si O Si Si Si O O Si O Si Si O O O O O O O O O Si Si Si Si O O O O Si Si Si Si O O O O O O Si O Si Si Si O Si Si O O O Si O O O O O O O O O Hf O O Hf O O O O Hf Hf O Hf Hf O O O O O O O Hf Hf Hf O O O Hf O O O O Hf O O O O O Hf Hf O O O O Hf O O O Hf Hf O O Hf Hf O O O Hf O Hf O O Hf Hf O Hf O Hf O O O Ba O O O O Cs Ba O Ba Ba Ba Ba O Cs O", "tags": "111111010110011001101100110001111110100000001100101011010100010101000000212212122222111121121111122112211112221212222211212122112222211111212211111111111111111", "positions_angstrom": [[5.824, 4.705, 15.053], [10.365, 4.942, 11.322], [9.322, 9.923, 11.256], [1.207, 0.358, 10.468], [9.093, 5.683, 13.942], [0.573, 4.107, 13.786], [4.453, 9.65, 7.226], [9.254, 0.352, 13.815], [8.537, 1.467, 6.777], [8.509, 6.674, 11.452], [5.311, 4.003, 16.474], [7.376, 3.233, 5.464], [0.946, 4.693, 7.466], [4.06, 4.916, 12.02], [5.683, 0.17, 11.048], [6.876, 3.673, 9.388], [5.668, 2.308, 6.989], [5.752, 9.348, 11.991], [1.712, 1.904, 10.669], [7.638, 4.477, 6.505], [7.768, 4.483, 10.467], [6.98, 2.106, 9.874], [7.037, 1.801, 6.25], [3.736, 7.984, 9.285], [0.917, 4.069, 12.217], [10.293, 10.244, 10.012], [4.227, 7.091, 6.878], [0.634, 2.072, 7.058], [2.06, 8.692, 7.359], [9.172, 8.232, 13.372], [4.272, 5.914, 13.327], [4.078, 5.995, 10.804], [7.161, 9.608, 12.768], [0.644, 2.549, 11.754], [0.898, 6.631, 14.91], [10.15, 5.696, 7.49], [8.381, 6.833, 13.078], [1.544, 3.213, 7.795], [5.978, 0.838, 9.636], [6.539, 0.26, 5.872], [0.088, 8.867, 9.192], [5.784, 6.479, 8.855], [7.687, 3.846, 8.003], [4.573, 2.698, 8.115], [5.497, 6.175, 14.408], [4.881, 7.12, 10.027], [0.469, 8.68, 7.61], [9.09, 5.178, 6.365], [5.756, 8.038, 11.024], [5.279, 3.87, 9.03], [4.919, 7.286, 15.373], [10.352, 9.984, 6.834], [3.122, 1.856, 11.318], [8.802, 9.742, 12.814], [9.738, 0.863, 8.964], [0.007, 5.293, 14.786], [5.798, 6.813, 7.248], [9.067, 5.48, 10.512], [4.536, 1.378, 9.071], [9.944, 0.983, 7.364], [3.575, 8.362, 7.696], [6.819, 6.769, 13.568], [6.461, 5.6, 6.418], [2.433, 4.615, 12.074], [6.073, 9.755, 7.089], [4.598, 9.412, 13.095], [9.519, 5.755, 8.983], [6.605, 8.215, 6.937], [3.15, 3.108, 7.455], [6.627, 10.364, 8.505], [1.504, 2.949, 9.383], [10.481, 7.232, 7.093], [4.221, -0.468, 23.493], [9.601, 6.272, 21.511], [0.719, 6.253, 24.883], [0.716, 7.507, 23.3], [7.794, 8.439, 19.438], [5.968, 3.669, 23.782], [2.89, 0.53, 18.211], [0.721, 4.782, 23.495], [5.967, 2.294, 25.253], [7.715, 7.509, 23.3], [9.468, 3.67, 23.783], [4.221, 1.002, 24.884], [3.82, 3.335, 16.486], [0.751, 2.515, 21.138], [9.31, -0.503, 19.701], [0.373, 3.567, 19.483], [7.718, 4.785, 23.492], [8.158, 5.204, 18.362], [5.799, -0.022, 17.936], [0.722, 2.256, 23.303], [4.784, 5.676, 20.279], [5.983, 8.378, 21.55], [4.464, 1.452, 17.393], [0.684, 7.469, 21.007], [2.654, -0.515, 19.878], [2.47, -0.146, 25.31], [2.468, 2.295, 25.261], [0.111, 6.412, 19.23], [7.882, 2.079, 21.229], [9.464, -0.144, 25.31], [2.471, 5.106, 25.31], [5.988, 3.132, 21.561], [9.773, 1.146, 20.767], [6.17, 4.503, 19.442], [5.154, 3.798, 12.052], [5.968, 7.546, 25.258], [7.719, -0.463, 23.484], [4.219, 4.784, 23.491], [2.48, 8.765, 21.654], [9.466, -1.581, 23.783], [4.119, 2.27, 21.111], [5.967, 5.103, 25.31], [9.469, 5.105, 25.309], [4.225, 7.508, 23.298], [4.216, 2.257, 23.302], [2.468, -1.58, 23.783], [2.292, 6.329, 20.884], [4.599, 0.37, 20.6], [0.718, -0.468, 23.5], [4.03, 7.252, 21.176], [4.22, 6.253, 24.882], [9.428, 8.791, 21.597], [2.469, 7.546, 25.252], [7.719, 1.003, 24.879], [5.939, -0.87, 19.713], [2.202, 1.159, 20.847], [7.719, 2.261, 23.297], [5.973, -0.148, 25.307], [7.718, 6.254, 24.884], [9.467, 2.297, 25.254], [5.971, -1.583, 23.782], [2.528, 3.51, 21.625], [7.41, 0.321, 20.444], [9.339, 4.918, 19.973], [7.852, 7.409, 21.256], [7.363, 5.594, 20.714], [0.719, 1.005, 24.887], [4.134, 8.492, 19.54], [2.47, 3.667, 23.787], [9.464, 7.547, 25.255], [9.418, 3.51, 21.69], [5.413, 5.11, 17.659], [9.252, 7.028, 17.237], [9.343, 0.061, 17.867], [4.237, 0.606, 15.668], [0.762, -1.373, 19.64], [4.574, 2.957, 19.266], [8.033, 2.89, 13.069], [2.573, 4.936, 18.685], [-0.42, 4.643, 16.195], [4.359, 1.719, 13.31], [8.814, 2.671, 17.298], [2.541, 7.766, 13.437], [6.039, 9.426, 15.516], [6.25, 2.694, 16.762], [0.992, 0.318, 15.883], [7.779, 3.1, 19.593]]}, "run_times": ["melt and quench of 2 cells with the learned potential PET-MAD, 64 runs (159 atoms): 1,975 to 6,452 s each on 4 vCPUs (AMD EPYC, Intel Xeon).", "r²SCAN relaxation, 127 runs (159 atoms): 155 to 1,009 s each on 16 vCPUs (AMD EPYC, Intel Xeon).", "HSE06 single point, 4 runs (159 atoms): 439 to 896 s each on 16 vCPUs (AMD EPYC, Intel Xeon).", "r²SCAN relaxation (159 atoms): 468 s on 16 vCPUs (AMD EPYC)."]}